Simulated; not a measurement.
{"formula": "C34H22N6O14Zn4", "space_group": "P-1", "property": "band gap under pressure", "method": {"name": "r²SCAN+rVV10, from cells of slightly less and more volume with the shape and atoms relaxed, at 0 K", "program": "dft", "known_error": "In our tests of r²SCAN on nine mostly stiff crystals without moments, the gap's dE/d ln V was on average 1.0 eV from the measured one and its dE/dP 7 meV per GPa, though a soft crystal's error per GPa can be many times that."}, "notes": ["The remaining notes are on the crystal's structure and ground state.", "The gap in r²SCAN+rVV10 is typically 20 to 30% too narrow, by our tests."], "caution": "Some of these results are doubtful; see the notes after them.", "values": {"gap_slope_with_pressure_meV_per_GPa": null, "gap_slope_with_log_volume_eV": null, "least_direct_gap_slope_with_log_volume_eV": null, "hydrostatic_bulk_modulus_GPa": 28.2}, "structure": {"cell": {"a": 9.001, "b": 8.951, "c": 11.217, "alpha": 102.58, "beta": 112.89, "gamma": 99.58}, "sites": [["Zn", "2i", 0.0169, 0.3292, 0.0069], ["Zn", "2i", 0.156, 0.4304, 0.8177], ["C", "2i", 0.0217, 0.923, 0.5947], ["C", "2i", 0.0176, 0.1617, 0.2178], ["C", "2i", 0.1208, 0.7159, 0.693], ["C", "2i", 0.1395, 0.0993, 0.5032], ["C", "2i", 0.1619, 0.0208, 0.5997], ["C", "2i", 0.1795, 0.7988, 0.2842], ["C", "2i", 0.2667, 0.1911, 0.9653], ["C", "2i", 0.3335, 0.4667, 0.4769], ["C", "2i", 0.3456, 0.9018, 0.3957], ["C", "2i", 0.3756, 0.4873, 0.3738], ["C", "2i", 0.3792, 0.9755, 0.0471], ["C", "2i", 0.3887, 0.0935, 0.9849], ["C", "2i", 0.414, 0.4548, 0.7174], ["C", "2i", 0.4185, 0.8656, 0.5164], ["C", "2i", 0.4285, 0.0375, 0.3802], ["C", "2i", 0.4575, 0.4789, 0.6044], ["C", "2i", 0.4896, 0.8821, 0.0624], ["O", "2i", 0.0939, 0.6914, 0.3065], ["O", "2i", 0.1518, 0.5218, 0.9995], ["O", "2i", 0.1364, 0.8288, 0.1719], ["O", "2i", 0.1947, 0.2039, 0.0424], ["O", "2i", 0.2419, 0.2499, 0.8692], ["O", "2i", 0.2612, 0.4475, 0.6938], ["O", "2i", 0.4773, 0.5565, 0.1781], ["N", "2i", 0.0199, 0.7274, 0.8389], ["N", "2i", 0.0445, 0.8349, 0.6895], ["N", "2i", 0.1064, 0.6502, 0.7826], ["H", "2i", 0.0831, 0.0779, 0.1934], ["H", "2i", 0.1791, 0.6793, 0.6284], ["H", "2i", 0.204, 0.4444, 0.4607], ["H", "2i", 0.2455, 0.1787, 0.5051], ["H", "2i", 0.2669, 0.5489, 0.0712], ["H", "2i", 0.2855, 0.0382, 0.6794], ["H", "2i", 0.2799, 0.4799, 0.2758], ["H", "2i", 0.2829, 0.9556, 0.0813], ["H", "2i", 0.3542, 0.7604, 0.5279], ["H", "2i", 0.3726, 0.0676, 0.2873], ["H", "2i", 0.4824, 0.7884, 0.109]], "relaxed_in": "r²SCAN+rVV10", "starting_structure": "a measured one from the Crystallography Open Database"}, "ground_state": {"method": "r²SCAN+rVV10", "program": "dft", "energy_above_hull_meV_per_atom": 201, "band_gap_eV": 3.09, "magnetic_order": "none"}, "notes_on_the_results": {"notes": ["With 2% less and more volume (steps of 0.02 in ln V), and the shape and atoms relaxed, the pressure changes by +0.58 and −0.54 GPa, which is a bulk modulus of 28.2 GPa. Each 1% of volume changes a by −0.23%, b by 0.79% and c by 0.15%, and the angles too.", "The r²SCAN+rVV10 gap changes by −56 meV when squeezed and by +71 meV when stretched. Those make no single slope. The squeezed side alone gives a dE/d ln V of 2.79 eV and the stretched side 3.57, and neither counts as a result.", "The least direct gap changes by −52 meV when squeezed and by +66 meV when stretched. Those make no single slope. The squeezed side alone gives a dE/d ln V of 2.60 eV and the stretched side 3.29, and neither counts as a result."]}, "run_times": {"this_property": ["r²SCAN+rVV10 relaxation in a fixed cell, 11 runs (80 atoms, 60 k-points): from 95 s (8 steps) to 4.0 min (6 steps) on 16 vCPUs, summing to 26 min.", "r²SCAN+rVV10 single point with band energies, 3 runs (80 atoms, 12 k-points, bands at 65 k-points): 36 to 68 s each on 16 vCPUs, summing to 2.4 min.", "Together these used 7.5 vCPU-hours."]}}